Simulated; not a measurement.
{"formula": "CrSiF6·4H2O", "space_group": "P2_1/c", "property": "relaxed structure and formation energy", "method": {"name": "r²SCAN+U+rVV10 (U = 1 eV on Cr)", "program": "dft", "known_error": "On molecular and organic crystals with hydrogen in our tests, none with a Hubbard U, it put 14 formation energies 0.1 eV per atom below their measured enthalpies, and made volumes 5% too small, on average. Its competing phases and elements may have used any of our builds. Put on one zero, their energies agreed within 0.13 meV per atom in nine of ten, but about one magnetic run in fifty ended in another state."}, "notes": ["A learned potential took the relaxation's first steps, and DFT finished it. No distortion of lower symmetry was looked for, except any that an order of spins or orbitals brings, so the crystal may be unstable against one.", "The hull is built from a list of measured and predicted phases of these elements, in the same method. Most of those were relaxed by a learned potential and then loosely by DFT, which in a few left the potential's cell as it was.", "The energies of the metals with a U, and of O₂, F₂ and Cl₂, each have a shift that is fitted to measured formation enthalpies.", "In our tests on fluorides of Cr and Co, the method favoured the metal's higher valence by about 0.2 eV per metal atom, which bears on the energy above the hull.", "The formation energy leaves out zero-point energy, which matters with so much hydrogen.", "A label such as H1 counts that element's sites, in the structure's order.", "Our list of phases has no other structure of this formula, so none was compared.", "In our tests on five chlorides and bromides, the gap in r²SCAN with a U was up to 1.5 eV too narrow. We have tested no fluoride, whose gap may be several eV too narrow.", "r²SCAN+U+rVV10 can choose the wrong magnetic order, or give one to a crystal that really has none."], "caution": "Some of these results are doubtful; see the notes after them.", "values": {"formation_energy_eV_per_atom": -1.951, "energy_above_hull_meV_per_atom": 9, "band_gap_eV": 2.68, "gap_is_direct": true, "least_direct_gap_eV": 2.68, "density_g_per_cm3": 2.5, "volume_Å3_per_atom": 8.83, "magnetic_order": "ferromagnetic", "kind_of_order_is_decided_in_this_method": false, "net_moment_μB_per_formula_unit": 4.0, "dimensions_of_bonding": 1, "is_polar": false, "nearest_neighbours_Å": {"H–O": 0.98, "Si–F": 1.67, "H–F": 1.69, "Cr–O": 2.04}, "neighbours": {"Cr": "4 O (2 at 2.04 and 2 at 2.05 Å) and 2 F at 2.38 Å [CrO₄F₂ octahedron, uneven bonds, angles 84 to 96°]", "H1": "1 O at 0.98 Å, facing 1 F at 1.69 Å (O–H···F 175°)", "H2, H3 and H4": "1 O at 0.98 Å, facing 1 F at 1.76 to 1.78 Å (O–H···F 172 to 176°)", "Si": "6 F (2 at 1.67 and 4 at 1.71 Å) [SiF₆ octahedron]", "O1 and O2": "2 H at 0.98 Å (106° apart) and 1 Cr at 2.04 to 2.05 Å", "F1": "1 Si at 1.71 Å", "F2": "1 Si at 1.67 Å and 1 Cr at 2.38 Å (Si–F–Cr 148°)", "F3": "1 H at 1.69 Å (bonded to another atom) and 1 Si at 1.71 Å"}, "shortest_distances_of_other_pairs_Å": {"Cr–Si": 3.91}, "lowest_mixture_of_other_formulas": [{"formula": "CrF3·2H2O", "space_group": "P2_1/c", "share_of_atoms": 0.5, "formation_energy_eV_per_atom": -1.9, "structure_is_by_analogy": true}, {"formula": "(H3O)2SiF6·4H2O", "space_group": "P2_1/c", "share_of_atoms": 0.169, "formation_energy_eV_per_atom": -1.656, "structure_is_from": "the Materials Project"}, {"formula": "SiOF2", "space_group": "P2_12_12_1", "share_of_atoms": 0.15, "formation_energy_eV_per_atom": -3.291, "structure_is_from": "our own calculations"}, {"formula": "H10SiO4F6", "space_group": "P2_1/c", "share_of_atoms": 0.131, "formation_energy_eV_per_atom": -1.805, "structure_is_from": "the Materials Project"}, {"formula": "H2", "share_of_atoms": 0.05}], "energy_above_that_mixture_meV_per_atom": 9}, "structure": {"cell": {"a": 5.179, "b": 9.613, "c": 7.346, "beta": 105.05}, "sites": [["Cr", "2a", 0, 0, 0], ["H", "4e", 0.2173, 0.15, 0.778], ["H", "4e", 0.2132, 0.241, 0.9524], ["H", "4e", 0.25, 0.7275, 0.4436], ["H", "4e", 0.2542, 0.6273, 0.2773], ["Si", "2d", 0.5, 0, 0.5], ["O", "4e", 0.1156, 0.168, 0.8706], ["O", "4e", 0.2561, 0.6295, 0.4105], ["F", "4e", 0.2509, 0.6038, 0.0361], ["F", "4e", 0.301, 0.056, 0.2958], ["F", "4e", 0.3916, 0.1343, 0.6138]], "relaxed_in": "r²SCAN+U+rVV10 (U = 1 eV on Cr)", "before_relaxation": {"source": "a calculated one from the Materials Project", "space_group": "P2_1/c", "cell": {"a": 5.556, "b": 9.874, "c": 7.403, "beta": 105.04}, "sites": [["Cr", "2a", 0, 0, 0], ["H", "4e", 0.2245, 0.1462, 0.7825], ["H", "4e", 0.2259, 0.2367, 0.9594], ["H", "4e", 0.2417, 0.7279, 0.4481], ["H", "4e", 0.2539, 0.6277, 0.2825], ["Si", "2d", 0.5, 0, 0.5], ["O", "4e", 0.1328, 0.1646, 0.8774], ["O", "4e", 0.2406, 0.6316, 0.4129], ["F", "4e", 0.2792, 0.6096, 0.0456], ["F", "4e", 0.3057, 0.0406, 0.2908], ["F", "4e", 0.3762, 0.1324, 0.6031]]}}, "notes_on_the_results": {"notes": ["The lowest orders that were compared lie within 1 meV per magnetic atom of each other, so in this method the crystal would order only below about 10 K, if at all, unless other pairs of spins couple more strongly.", "Through its 4 O and 2 F, Cr shares corners with 2 Si. Through its 6 F, Si shares corners with 2 Cr.", "The strongest bonds, judged by their lengths, form chains, and the shortest contact between those is H–F at 1.69 Å. Between atoms other than H it is O–F at 2.67 Å.", "The formation energy is relative to Cr's fitted energy, H₂ molecules, diamond Si, O₂'s fitted energy and F₂'s fitted energy.", "The relaxed crystal is itself among the listed phases, one from the Materials Project, and the Materials Project or the COD lists a sample in its space group.", "The magnetic order is undecided, since the lowest states are too close to rank with confidence.", "Occupations of the d shells' natural orbitals, out of 1 for each spin, with U = 1 eV on Cr: Cr, majority 0.99 × 2, 0.98, 0.96, 0.20 and minority 0.15, 0.06, 0.04, 0.03, 0.02.", "The electrons with a U may settle in several states, and this is the lowest that a search found in this cell.", "The band gap is direct, at the zone-boundary point k = (0.5, 0, 0). Both edges of the gap belong to the majority spin. The conduction bands are as low at a point near k = (0.5, 0.28, 0), to within 0.01 eV. Here k is in the reciprocal axes of the conventional cell."]}, "run_times": {"relaxation_and_ground_state": ["The learned potential PET-OMat, first guess at the structure, which DFT may not use (40 atoms): 12 s on 4 vCPUs (AMD EPYC).", "r²SCAN+U+rVV10 single point, 19 runs (spin-polarised): from 8 s (40 atoms, 20 k-points, light settings) to 38 s (80 atoms, 36 k-points, light settings) on 16 vCPUs (AMD EPYC), summing to 5.5 min.", "r²SCAN+U+rVV10 search for the lowest filling of the orbitals, 2 runs (40 atoms, spin-polarised, light settings): 30 s (6 k-points) and 43 s (8 k-points) on 4 vCPUs (AMD EPYC).", "r²SCAN+U+rVV10 relaxation, 6 runs (spin-polarised): from 12 s (40 atoms, 24 k-points, 2 steps) to 60 s (80 atoms, 16 k-points, 11 steps) on 16 vCPUs (AMD EPYC), summing to 3.8 min.", "r²SCAN+U+rVV10 single point with band energies, 2 runs (40 atoms, 120 k-points, spin-polarised): 26 s (bands at 26 k-points) and 41 s (bands at 77 k-points) on 16 vCPUs (AMD EPYC).", "Together these used 2.9 vCPU-hours."]}}